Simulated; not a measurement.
{"formula": "MgV2O4", "space_group": "P1", "property": "orbital make-up of the electronic states", "method": {"name": "r²SCAN+U (U = 1 eV on V), with Löwdin's projections of the states", "program": "our DFT code", "known_error": "In our tests on eleven compounds of Cr to Ni, VASP's U, which acts on other orbitals than our DFT code's, gave the d states 1 to 9 points more of the valence edge, in one made the lowest empty state another band's, and moved the d states' centre up by up to 0.4 eV and the anion's p down by up to 0.6 in the five where those were compared, while another choice of orbitals often changes a share by 10 to 60% of itself."}, "notes": ["Our DFT code projects the states on free atoms' orbitals, made orthogonal by Löwdin's method, and our own script averages over energy, so counts and shares are approximate.", "A shell's centre is the mean energy of the middle 80% of its filled states, over all its element's atoms, and its marks are the means around their 10% and 90% points. Its count includes its share of the bonds, so a formally empty shell has one too.", "What a shell has below the lowest energy that is counted, as in the 2s bands of N, O and F, is left out, so its count can be short.", "Energies are from the valence-band top, and states are counted down to −12 eV. A shell may have gaps between its marks, so its centre is a mean and needn't be a level. Weight in a distant band can pull a mark far out, and the centre too.", "The U lowers the filled states of the shell that it acts on and raises the empty ones, so these figures depend on its size.", "The shares of the highest filled and the lowest empty state are means over any states that are degenerate with them. Those within 0.3 eV can differ, since a flatter band nearby can outweigh that state.", "The rest of the states lies in shells that aren't named, such as most elements' outer s, or in no orbital, as between the atoms. Most metals' empty p shells aren't projected on, so their neighbours' counts and shares take in part of that weight.", "The remaining notes are on the crystal's structure and ground state.", "In our tests on oxides, the gap in r²SCAN with a U missed measured ones by 0.5 eV on average, and was about as often too wide as too narrow.", "r²SCAN+U can choose the wrong magnetic order, or give one to a crystal that really has none.", "With a U, an order of the d orbitals can distort a crystal far more than it really does."], "caution": "The crystal's structure or ground state is in some doubt; see the notes after the results.", "structure": {"cell": {"a": 5.944, "b": 5.946, "c": 14.63, "alpha": 89.55, "beta": 89.56, "gamma": 60.28}, "sites": [["Mg", "1a", 0, 0, 0], ["Mg", "1a", 0.0012, 0.0063, 0.6271], ["Mg", "1a", 0.0022, 0.9996, 0.25], ["Mg", "1a", 0.3377, 0.3341, 0.3323], ["Mg", "1a", 0.6683, 0.6708, 0.6695], ["Mg", "1a", 0.6695, 0.6677, 0.9153], ["V", "1a", 0.1686, 0.1679, 0.7919], ["V", "1a", 0.1692, 0.6736, 0.7913], ["V", "1a", 0.3336, 0.3329, 0.9579], ["V", "1a", 0.3336, 0.3379, 0.5822], ["V", "1a", 0.3383, 0.8349, 0.4579], ["V", "1a", 0.4968, 0.0023, 0.1238], ["V", "1a", 0.4992, 0.5025, 0.1247], ["V", "1a", 0.6725, 0.6644, 0.2899], ["V", "1a", 0.6733, 0.1699, 0.7909], ["V", "1a", 0.8347, 0.8354, 0.4577], ["V", "1a", 0.8355, 0.3389, 0.4571], ["V", "1a", 0.9993, 0.5006, 0.1246], ["O", "1a", 0.0079, 0.0077, 0.8671], ["O", "1a", 0.0097, 0.996, 0.3847], ["O", "1a", 0.0331, 0.4877, 0.8714], ["O", "1a", 0.1538, 0.1692, 0.5364], ["O", "1a", 0.162, 0.69, 0.5376], ["O", "1a", 0.1744, 0.639, 0.0432], ["O", "1a", 0.1821, 0.1725, 0.0472], ["O", "1a", 0.3098, 0.8512, 0.7149], ["O", "1a", 0.3263, 0.3446, 0.1983], ["O", "1a", 0.3323, 0.3335, 0.7121], ["O", "1a", 0.3588, 0.8193, 0.2023], ["O", "1a", 0.4894, 0.4902, 0.8688], ["O", "1a", 0.4972, 0.0308, 0.8739], ["O", "1a", 0.5146, 0.972, 0.3763], ["O", "1a", 0.525, 0.5074, 0.3769], ["O", "1a", 0.6378, 0.1837, 0.0458], ["O", "1a", 0.6623, 0.6758, 0.5326], ["O", "1a", 0.6735, 0.6579, 0.0507], ["O", "1a", 0.685, 0.1591, 0.5352], ["O", "1a", 0.8108, 0.8316, 0.2052], ["O", "1a", 0.8252, 0.3613, 0.2073], ["O", "1a", 0.8418, 0.3139, 0.7131], ["O", "1a", 0.8479, 0.8474, 0.7165], ["O", "1a", 0.981, 0.5175, 0.3805]], "relaxed_in": "r²SCAN+U (U = 1 eV on V)", "starting_structure": "a calculated one from the Materials Project"}, "values": {"filled_shells": {"V 3d": {"electrons_per_atom": 3.1, "centre_eV": -2.68, "lower_mark_eV": -6.1, "upper_mark_eV": -0.4}, "O 2p": {"electrons_per_atom": 5.2, "centre_eV": -4.66, "lower_mark_eV": -6.3, "upper_mark_eV": -3.0}}, "shares_within_0.3_eV_of_the_valence_band_top_percent": {"V 3d": 76, "O 2p": 22, "the rest": 2}, "shares_within_0.3_eV_of_the_conduction_band_bottom_percent": {"V 3d": 88, "O 2p": 10, "the rest": 2}, "shares_of_the_highest_filled_state_percent": {"V 3d": 73, "O 2p": 24, "the rest": 3}, "shares_of_the_lowest_empty_state_percent": {"V 3d": 88, "O 2p": 10, "the rest": 2}, "other_spins_edge_below_the_valence_band_top_eV": 0.14, "other_spins_edge_above_the_conduction_band_bottom_eV": 0.01, "top_and_bottom_have_opposite_spins": false}, "ground_state": {"method": "r²SCAN+U", "program": "our DFT code", "energy_above_hull_meV_per_atom": 15, "magnetic_order": "ferrimagnetic", "kind_of_order_is_decided_in_this_method": false}, "notes_on_the_results": {"notes": ["The remaining notes are on the crystal's structure and ground state.", "The crystal's relaxation began in space group P3m1 with 42 atoms in the primitive cell, and didn't keep that symmetry.", "The crystal lies 15 meV per atom above another structure of this formula, one from the Materials Project in space group I4_1/a.", "The magnetic order is undecided, since the lowest states are too close to rank with confidence.", "The electrons with a U may settle in several states, and this is the lowest that a search found in this cell."]}, "run_times": {"this_property": ["Our DFT code, r²SCAN+U single point with density of states (42 atoms, 108 k-points, 484-point k-mesh for the density of states, spin-polarised): 18 min on 16 vCPUs (AMD EPYC)."]}}